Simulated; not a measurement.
{"formula": "NiRh2Cu6", "space_group": "P-1", "property": "electric field gradients and quadrupole couplings", "method": {"name": "r²SCAN", "program": "our DFT code", "known_error": "In our tests on 74 crystals, none a known magnet or with a U, 83 quadrupole couplings lay typically 10% from the measured ones, but small ones can be far off, and in four salts with nearly degenerate d orbitals Fe's Mössbauer splittings were mostly 1.6 to 3 times too large."}, "notes": ["The gradients are for atoms at rest. Vzz is the tensor's principal value of largest size. A coupling is the size of eQVzz/h, for the isotope's tabulated quadrupole moment Q (Stone, IAEA, INDC(NDS)-0833, 2021). A site's number counts its element's sites in the structure's order.", "The gradient at Ni is less sure than the known error says. In our repeats of gradients over 0.3 × 10²¹ V/m² that passed our other checks, our DFT code's and VASP's sizes differed by over a quarter at 17 of 48 sites of Ni and 12 of 44 of Ir, against 4% of all others.", "The gradients are those of the magnetic state, whose order, uneven filling of the orbitals or slight distortion can give a site a gradient or an asymmetry that the structure's symmetry forbids. Where it makes a site's atoms differ, the largest is given. An NQR line leaves out the hyperfine field of that order, which would split it."], "caution": "Some of these results are doubtful; see the notes after them.", "values": {"sites": {"Ni": {"Vzz_1e21_V_per_m2": 4.03, "asymmetry": 0.29, "isotope": "61Ni", "quadrupole_coupling_size_MHz": 15.8, "highest_NQR_line_MHz": 8.0}, "Rh": {"Vzz_1e21_V_per_m2": 5.29, "asymmetry": 0.78}, "Cu1": {"Vzz_1e21_V_per_m2": -0.67, "asymmetry": 0.44, "Vzz_axis": "along its bonds to Cu and Rh", "isotope": "63Cu", "quadrupole_coupling_size_MHz": 3.58, "highest_NQR_line_MHz": 1.85}, "Cu2": {"Vzz_1e21_V_per_m2": 0.85, "asymmetry": 0.83, "Vzz_axis": "at 70° to its shortest bond (to Cu)", "isotope": "63Cu", "quadrupole_coupling_size_MHz": 4.53, "highest_NQR_line_MHz": 2.51}, "Cu3": {"Vzz_1e21_V_per_m2": 1.09, "asymmetry": 0.75, "Vzz_axis": "at 52° to its shortest bond (to Cu)", "isotope": "63Cu", "quadrupole_coupling_size_MHz": 5.78, "highest_NQR_line_MHz": 3.15}}}, "structure": {"cell": {"a": 4.436, "b": 4.469, "c": 5.713, "alpha": 82.94, "beta": 75.37, "gamma": 80}, "sites": [["Ni", "1a", 0, 0, 0], ["Rh", "2i", 0.1043, 0.2235, 0.5583], ["Cu", "2i", 0.222, 0.4446, 0.1024], ["Cu", "2i", 0.3409, 0.6658, 0.6726], ["Cu", "2i", 0.4498, 0.8902, 0.2145]], "relaxed_in": "r²SCAN", "starting_structure": "a calculated one from the Alexandria database"}, "ground_state": {"method": "r²SCAN", "program": "our DFT code", "energy_above_hull_meV_per_atom": 36, "magnetic_order": "antiferromagnetic"}, "notes_on_the_results": {"notes": ["By Löwdin's projections, Cu1's d orbitals hold 9.78 electrons, and dxy + dx²−y² − (dxz + dyz)/2 − dz² is +0.02, with z along the axis of Vzz; Cu2's d orbitals hold 9.75 electrons, and dxy + dx²−y² − (dxz + dyz)/2 − dz² is +0.02, with z along the axis of Vzz; Cu3's d orbitals hold 9.75 electrons, and dxy + dx²−y² − (dxz + dyz)/2 − dz² is −0.01, with z along the axis of Vzz. These counts move charge from anions to cations, so they compare only between sites with like neighbours, and to about 0.03 electron. A positive imbalance makes Vzz more positive, but uneven p orbitals, which aren't counted, often outweigh it.", "At Ni and Rh, a coarser mesh of k-points may change the gradient by up to a quarter, or by 0.04 × 10²¹ V/m² where it is small.", "Where the asymmetry is near 1, Vzz's sign and axis say little.", "The remaining notes are on the crystal's structure and ground state.", "DFT often gives a metal weak moments that the real one lacks, so this one's may not be real."]}, "run_times": {"this_property": ["Our DFT code, r²SCAN single point with electric field gradients, 2 runs (18 atoms, spin-polarised): 3.1 min (440 k-points) and 10 min (924 k-points) on 16 vCPUs (AMD EPYC).", "Our DFT code, r²SCAN single point (18 atoms, 440 k-points, spin-polarised): 3.4 min on 16 vCPUs (AMD EPYC).", "Together these used 4.5 vCPU-hours."]}}